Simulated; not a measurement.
{"formula": "Cs2ZrBr4Cl2", "space_group": "C2/m", "property": "electric field gradients and quadrupole couplings", "method": {"name": "r²SCAN+rVV10", "program": "dft", "known_error": "In our tests on 74 crystals, 83 quadrupole couplings of various elements lay typically 10% from the measured ones, and within 25% four times in five, though small ones can be far off."}, "notes": ["The gradients are for atoms at rest. Vzz is the tensor's principal value of largest size. A coupling is the size of eQVzz/h, for the isotope's tabulated quadrupole moment Q (Stone, IAEA, INDC(NDS)-0833, 2021).", "The remaining notes are on the crystal's structure and ground state.", "The gap of a halide in r²SCAN+rVV10 is typically 25 to 35% too narrow, by our tests."], "caution": "Some of these results are doubtful; see the notes after them.", "values": {"sites": {"Cs": {"Vzz_1e21_V_per_m2": -1.33, "asymmetry": 0.83, "isotope": "133Cs", "quadrupole_coupling_size_MHz": 0.11, "highest_NQR_line_MHz": 0.022}, "Zr": {"Vzz_1e21_V_per_m2": -4.27, "asymmetry": 0.02, "isotope": "91Zr", "quadrupole_coupling_size_MHz": 18.2, "highest_NQR_line_MHz": 5.45}, "Br": {"Vzz_1e21_V_per_m2": 13.9, "asymmetry": 0.24, "isotope": "79Br", "quadrupole_coupling_size_MHz": 103, "highest_NQR_line_MHz": 52.3}, "Cl": {"Vzz_1e21_V_per_m2": 5.4, "asymmetry": 0.26, "Vzz_axis": "towards a neighbouring Zr", "isotope": "35Cl", "quadrupole_coupling_size_MHz": 10.7, "highest_NQR_line_MHz": 5.4}}}, "structure": {"cell": {"a": 12.853, "b": 7.536, "c": 6.154, "beta": 88.54}, "sites": [["Cs", "4i", 0.3313, 0, 0.2614], ["Zr", "2a", 0, 0, 0], ["Br", "8j", 0.0849, 0.2489, 0.2385], ["Cl", "4i", 0.1579, 0, 0.7638]], "relaxed_in": "r²SCAN+rVV10", "starting_structure": "a calculated one from the Alexandria database"}, "ground_state": {"method": "r²SCAN+rVV10", "program": "dft", "energy_above_hull_meV_per_atom": 16, "magnetic_order": "none"}, "notes_on_the_results": {"notes": ["By Löwdin's projections, Cl's p orbital along the axis of Vzz holds 1.74 electrons, and the two across it 1.84 each on average. These counts move charge from anions to cations, so they compare only between sites with like neighbours, and to about 0.03 electron. In our tests an imbalance of under 0.2 electron followed the gradient poorly.", "Where the asymmetry is near 1, Vzz's sign and axis say little."]}, "run_times": {"this_property": ["r²SCAN+rVV10 single point with electric field gradients (9 atoms, 120 k-points): 27 s on 4 vCPUs (Intel Xeon).", "r²SCAN+rVV10 single point (9 atoms, 120 k-points): 35 s on 4 vCPUs (Intel Xeon).", "Together these used 4.1 vCPU-minutes."]}}